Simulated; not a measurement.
{"formula": "CsZnPuTe3", "space_group": "Cmcm", "property": "relaxed structure and formation energy", "method": {"name": "r²SCAN+rVV10", "program": "dft", "known_error": "On compounds of Pa to Cm in our tests, with or without rVV10, it missed over 50 measured formation enthalpies by 0.07 to 0.08 eV per atom and 147 volumes by 2.2% on average."}, "notes": ["A learned potential took the relaxation's first steps, and DFT finished it. No distortion of lower symmetry was looked for, except any that an order of spins or orbitals brings, so the crystal may be unstable against one.", "The values with spin–orbit coupling rest on a further run, with no atom moved and the spins started along c. All the others leave it out. With Pa to Cm we haven't tested the coupling's effect on the formation energy against measurement, and it can differ much between functionals and between programs.", "The hull is built from a list of measured and predicted phases of these elements, in the same method. Most of those were relaxed by a learned potential and then loosely by DFT, which in a few left the potential's cell as it was.", "In our tests the cohesive energies of Th to Cm missed by up to 1 eV per atom.", "The density takes Pu's mass number as 244.", "A label such as Te1 counts that element's sites, in the structure's order.", "The formation energy is relative to bcc Cs, hcp Zn, distorted δ-Pu (not its usual form, antiferromagnetic in r²SCAN+rVV10, unlike the real metal) and trigonal Te.", "Our list of phases has no other structure of this formula, so none was compared.", "A partly filled 5f shell has several states in r²SCAN, and a calculation can end in one that is up to 0.1 eV per atom above the lowest, with another gap and another ranking of the magnetic orders.", "The moments on plutonium are the spins alone, without the orbital moment, which opposes the spin and is usually as large or larger. The real moments on plutonium, and their order, may be quite different, or they may vanish. With five 5f electrons plutonium's real moment is about 1 μB at most, and with six it is zero, so a larger spin here doesn't mean a larger real moment.", "Plutonium has no stable isotope, so this crystal is radioactive.", "r²SCAN+rVV10 can choose the wrong magnetic order, or give one to a crystal that really has none."], "caution": "Some of these results are doubtful; see the notes after them.", "structure": {"cell": {"a": 4.449, "b": 16.677, "c": 11.865}, "sites": [["Cs", "4c", 0, 0.2572, 0.25], ["Zn", "4c", 0, 0.5412, 0.25], ["Pu", "4a", 0, 0, 0], ["Te", "4c", 0, 0.9422, 0.25], ["Te", "8f", 0, 0.3749, 0.5618]], "relaxed_in": "r²SCAN+rVV10", "before_relaxation": {"source": "a calculated one from the Alexandria database", "space_group": "Cmcm", "cell": {"a": 4.497, "b": 17.233, "c": 11.859}, "sites": [["Cs", "4c", 0, 0.2539, 0.25], ["Zn", "4c", 0, 0.5352, 0.25], ["Pu", "4a", 0, 0, 0], ["Te", "4c", 0, 0.9403, 0.25], ["Te", "8f", 0, 0.3806, 0.5616]]}}, "values": {"formation_energy_eV_per_atom": -1.181, "energy_above_hull_meV_per_atom": 0, "cohesive_energy_eV_per_atom": 3.46, "band_gap_eV": 0.47, "gap_is_direct": false, "least_direct_gap_eV": 0.74, "density_g_per_cm3": 6.23, "volume_Å3_per_atom": 36.68, "magnetic_order": "ferromagnetic", "kind_of_order_is_decided_in_this_method": false, "net_moment_μB_per_formula_unit": 5.0, "formation_energy_with_spin_orbit_eV_per_atom": -1.159, "band_gap_with_spin_orbit_eV": 0.43, "dimensions_of_bonding": 3, "is_polar": false, "nearest_neighbours_Å": {"Zn–Te": 2.64, "Pu–Te": 3.12, "Cs–Te": 3.8}, "neighbours": {"Cs": "8 Te (2 at 3.80, 4 at 3.85 and 2 at 4.19 Å)", "Zn": "4 Te (2 at 2.64 and 2 at 2.77 Å) [ZnTe₄ tetrahedron, angles 107 to 116°]", "Pu": "6 Te (2 at 3.12 and 4 at 3.14 Å) [PuTe₆ octahedron]", "Te1": "2 Zn at 2.77 Å (107° apart), 2 Pu at 3.12 Å and 2 Cs at 3.80 Å", "Te2": "1 Zn at 2.64 Å, 2 Pu at 3.14 Å and 3 Cs (2 at 3.85 and 1 at 4.19 Å)"}, "shortest_distances_of_other_pairs_Å": {"Zn–Pu": 3.77}, "lowest_mixture_of_other_formulas": [{"formula": "CsPuTe2", "space_group": "P6_3/mmc", "share_of_atoms": 0.667, "formation_energy_eV_per_atom": -1.468, "structure_is_from": "Alexandria"}, {"formula": "ZnTe", "space_group": "F-43m", "share_of_atoms": 0.333, "formation_energy_eV_per_atom": -0.534, "structure_is_from": "the Materials Project"}], "energy_above_that_mixture_meV_per_atom": -25}, "notes_on_the_results": {"notes": ["Another state ties with parallel spins, which are shown by convention.", "Through its 4 Te, Zn shares edges with 4 Pu, and corners with 2 Zn (Zn–Te–Zn 107°). Through its 6 Te, Pu shares edges with 4 Zn and 2 Pu, and corners with 2 Pu (Pu–Te–Pu 144°). That count leaves out Cs.", "The magnetic order is undecided, since the lowest states are too close to rank with confidence.", "The gap depends on the order: in r²SCAN+rVV10 and on the same k-points, another state, with opposed spins and no net moment, has a gap that is 0.06 eV wider.", "The band gap is indirect, from Γ to the zone-boundary point k = (0.5, 0.5, 0). Both edges of the gap belong to the majority spin. The least direct gap within one spin lies at the zone-boundary point k = (0.5, 0.5, 0). Here k is in the reciprocal axes of the conventional cell.", "Spin–orbit coupling changes the gap by at most a third, and on average narrows the direct gaps by under a third of the least one, so the bands are taken not to be inverted by it.", "In r²SCAN+rVV10, a gap as narrow as this crystal's is often half the real one, or less."]}, "run_times": {"relaxation_and_ground_state": ["The learned potential PET-OMat, first guess at the structure, which DFT may not use (12 atoms): 12 s on 4 vCPUs (AMD EPYC).", "r²SCAN+rVV10 single point, 3 runs (12 atoms, spin-polarised): from 3.4 min (24 k-points) to 4.2 min (48 k-points, light settings) on 4 vCPUs (Intel Xeon), summing to 11 min.", "r²SCAN+rVV10 single point, 9 runs (spin-polarised): from 33 s (12 atoms, 48 k-points, light settings) to 2.6 min (12 atoms, 160 k-points) on 16 vCPUs (Intel Xeon), summing to 16 min.", "r²SCAN+rVV10 relaxation, 3 runs (spin-polarised): from 2.8 min (12 atoms, 120 k-points, 2 steps) to 4.7 min (12 atoms, 40 k-points, 8 steps) on 16 vCPUs (Intel Xeon), summing to 12 min.", "r²SCAN+rVV10 single point with band energies, 5 runs (12 atoms, spin-polarised): from 44 s (48 k-points, bands at 17 k-points) to 2.5 min (120 k-points, bands at 83 k-points) on 16 vCPUs, summing to 9.3 min.", "r²SCAN+rVV10+SOC single point with band energies, 2 runs (12 atoms, 48 k-points): 13 min (bands at 17 k-points) and 36 min (with a search for the band edges over many further k-points) on 16 vCPUs (Intel Xeon).", "Together these used 24 vCPU-hours."]}}